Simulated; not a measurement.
{"formula": "MgFeNpO6", "space_group": "P-31c", "property": "effective masses", "method": {"name": "r²SCAN+U without spin–orbit coupling or phonons, as the bare bands' conductivity masses, averaged over each edge's carriers at 300 K", "program": "The DFT code and BoltzTraP2 26.3.1"}, "notes": ["A carrier's mass is the harmonic mean over directions.", "The distance to the next band is the least at one k-point, among the states within 0.1 eV of the edge.", "The masses are averaged over magnetic domains.", "The moments are held in their order, which a real crystal may have lost at 300 K. Another order, even of nearly the same energy, can halve or double a heavy mass.", "Values are capped at 50 mₑ. A heavier mass is only rough, and the interpolation's noise can make it far too light.", "These masses can depend strongly on the U, and with the same U two codes differed by a quarter in one of our tests. Real carriers in such a crystal may hop as small polarons, which are left out.", "In reality an actinide's 5f bands are much changed by spin–orbit coupling and by correlation, which are left out, so the figures for any edge that is made of them are only a rough guide.", "The remaining notes are on the crystal's structure and ground state.", "In our tests on oxides, the gap in r²SCAN with a U missed measured ones by 0.5 eV on average, and was about as often too wide as too narrow.", "With spin–orbit coupling a gap in r²SCAN+U is usually too narrow, so it needn't be nearer the real one than the gap without.", "r²SCAN+U can choose the wrong magnetic order, or give one to a crystal that really has none."], "caution": "Some of these results are doubtful; see the notes after them.", "values": {"electron_mass_mₑ": "over 50", "electron_masses_by_direction_mₑ": {"in the ab plane": "over 50", "along c": "over 50"}, "electron_density_of_states_mass_mₑ": 47, "effective_density_of_conduction_states_at_300_K_per_cm3": 8e+21, "distance_to_the_next_conduction_band_of_its_spin_eV": 0.0, "hole_mass_mₑ": 5.0, "hole_masses_by_direction_mₑ": {"in the ab plane": 5.4, "along c": 4.4}, "hole_density_of_states_mass_mₑ": 5.9, "effective_density_of_valence_states_at_300_K_per_cm3": 3.6e+20, "distance_to_the_next_valence_band_of_its_spin_eV": 0.0}, "structure": {"cell": {"a": 5.206, "c": 8.779}, "sites": [["Mg", "2c", "1/3", "2/3", 0.25], ["Fe", "2b", 0, 0, 0], ["Np", "2d", "2/3", "1/3", 0.25], ["O", "12i", 0.0091, 0.335, 0.6284]], "relaxed_in": "r²SCAN+U (U = 2.5 eV on Fe)", "starting_structure": "a calculated one from the Alexandria database"}, "ground_state": {"method": "r²SCAN+U", "program": "dft", "energy_above_hull_meV_per_atom": 146, "magnetic_order": "antiferromagnetic"}, "notes_on_the_results": {"notes": ["Electrons: 150 mₑ in the ab plane and 790 along c, with a harmonic mean of 200. Their density-of-states mass, with all bands and valleys, is 46.8 mₑ. At the edge's own wavevector, the next band of its spin lies 0.01 eV higher. Among the states within 0.1 eV of the edge, that vertical distance falls to zero.", "The gap of these bands, 1.04 eV, is well under HSE06's, 2.66, but HSE06 can overstate the gaps of such compounds, so either may be the nearer.", "The magnetic cell is twice as large as the crystal's primitive cell. That folds the bands, so the next band can be the same one, brought from another wavevector.", "The remaining notes are on the crystal's structure and ground state.", "The ground state's band edges weren't searched for again with spin–orbit coupling, so its gap with that may be too wide."], "on_the_method": {"known_error": "We have no test on magnets or on bands as narrow as its electrons' and holes', whose masses depend strongly on the functional and the U, and whose real carriers often hop as small polarons."}}, "run_times": {"this_property": ["r²SCAN+U single point with band energies, 8 runs (36 atoms, 96 k-points, spin-polarised): from 50 s (bands at 1 k-point) to 7.0 min (bands at 160 k-points) on 16 vCPUs, summing to 36 min.", "BoltzTraP2, band interpolation and Boltzmann transport (36 atoms, 20 bands, 551 irreducible k-points): 11 s on 4 vCPUs (Intel Xeon).", "Together these used 9.6 vCPU-hours."]}}